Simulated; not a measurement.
{"formula": "Rb4MgF6", "space_group": "R-3c", "property": "elastic stiffness", "method": {"name": "r²SCAN, from the stresses under strains of about 1% with the atoms relaxed, at 0 K", "program": "dft", "known_error": "In our tests of r²SCAN on semiconductors and insulators without moments, the bulk modulus was typically 6% from the measured one (167 crystals), and the shear modulus 4%, mostly too high (57)."}, "notes": ["The constants are the independent ones, in Voigt's notation, with x along a and y in the plane of a and b.", "The first three moduli are a polycrystal's, as Hill's means of Reuss's and Voigt's bounds, and they give the sound speeds and the Debye temperature. The hydrostatic bulk modulus is a single crystal's, in the limit of zero pressure. The minimum conductivity is Cahill's estimate of what vibrations alone would carry in the same solid fully disordered, at high temperature, and isn't the crystal's.", "An elastically stable crystal can still have unstable vibrations.", "The remaining notes are on the crystal's structure and ground state.", "The gap of a halide in r²SCAN is typically 25 to 35% too narrow, by our tests."], "structure": {"cell": {"a": 10.404, "c": 13.243}, "sites": [["Rb", "6a", 0, 0, 0.25], ["Rb", "18e", 0.3623, 0, 0.25], ["Mg", "6b", 0, 0, 0], ["F", "36f", 0.0187, 0.1674, 0.4114]], "relaxed_in": "r²SCAN", "starting_structure": "a calculated one from the Alexandria database"}, "values": {"bulk_modulus_GPa": 31.2, "shear_modulus_GPa": 17.2, "young_modulus_GPa": 43.5, "poisson_ratio": 0.27, "elastically_stable": true, "elastic_constants_GPa": {"C11": 50.5, "C12": 20.3, "C13": 16.1, "C33": 78.5, "C44": 15.6, "C14": -1.6}, "density_g_per_cm3": 3.85, "hydrostatic_bulk_modulus_GPa": 30.8, "bulk_modulus_bounds_GPa": [30.8, 31.6], "shear_modulus_bounds_GPa": [16.6, 17.7], "universal_anisotropy_index": 0.36, "bulk_over_shear_modulus": 1.82, "young_moduli_along_x_y_z_GPa": [40.8, 40.8, 71.2], "linear_compressibilities_along_x_y_z_per_TPa": [12.4, 12.4, 7.66], "longitudinal_sound_speed_km_per_s": 3.75, "transverse_sound_speed_km_per_s": 2.11, "mean_sound_speed_km_per_s": 2.35, "debye_temperature_K": 263, "minimum_lattice_thermal_conductivity_W_per_m_K": 0.63}, "ground_state": {"method": "r²SCAN", "program": "dft", "energy_above_hull_meV_per_atom": 27, "magnetic_order": "none"}, "run_times": {"this_property": ["r²SCAN relaxation in a fixed cell for the elastic constants, 5 runs (22 atoms, 54 k-points): from 9 s (3 steps) to 33 s (4 steps) on 16 vCPUs, summing to 93 s."]}}